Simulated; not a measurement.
{"formula": "Hf2ZrIrAu2Ga3", "space_group": "Amm2", "property": "optical response and colour of a metal", "method": {"name": "r²SCAN", "program": "dft", "known_error": "In our tests on 21 metals, its reflectance near 633 nm missed the measured one by 4 percentage points in the median, but by 19 to 28 in copper, TiN and AuAl₂, and in an earlier test by 38 in VN."}, "notes": ["The spectrum is that of independent particles, without local fields or spin–orbit coupling. The free electrons' damping isn't calculated, but taken as 0.1 eV. The transitions between bands are smeared by 0.1 eV, and their lifetimes, which would smooth peaks and dips, are left out.", "A reflectance is a flat surface's at normal incidence, and the colour is that of its mirror reflection in daylight. They and ε are means over polarisations. The film is free-standing and has that mean ε, and the sunlight is AM1.5G. The sphere is far smaller than the wavelength, and a value for a range is a mean over photon energy. The dip is the lowest clear local minimum from 390 to 750 nm, and its place is only rough.", "r²SCAN puts the filled d bands of Au too high, so any transitions from them begin too low, in a true metal by some tenths of an eV.", "The lowest plasmon is taken as the first energy at which ε₁ rises through zero with an ε₂ under 2, or under 5 if that zero is sharp. The strongest peak of energy loss can lie far higher. Over 8 eV ε₁ often grazes zero, so the plasmon can be many eV wide, and another zero could have counted. Its energy hasn't been tested against measurement."], "structure": {"cell": {"a": 4.018, "b": 11.807, "c": 6.767}, "sites": [["Hf", "4d", 0, 0.2014, 0], ["Zr", "2a", 0, 0, 0.3928], ["Ir", "2a", 0, 0, 0.8027], ["Au", "4e", 0.5, 0.1688, 0.2977], ["Ga", "2b", 0.5, 0, 0.0459], ["Ga", "4e", 0.5, 0.1216, 0.675]], "relaxed_in": "r²SCAN", "starting_structure": "a calculated one from the Open Quantum Materials Database"}, "values": {"unscreened_plasma_energy_of_free_electrons_eV": 2.77, "least_unscreened_plasma_energy_over_polarisations_eV": 2.01, "polarisation_of_plasmon_and_onset": "along a", "lowest_plasmon_eV": 14.84, "interband_onset_eV": null, "reflectance_percent": {"450 nm": 44, "550 nm": 47, "633 nm": 49, "650 nm": 50}, "permittivity_at_633_nm": {"ε1": 5.4, "ε2": 18}, "dip_in_reflectance": {"wavelength_nm": 550, "reflectance_percent": 47}, "interband_ε2": {"0.5 eV": 39, "0.75 eV": 37, "1 eV": 33, "1.25 eV": 23, "1.5 eV": 19, "2 eV": 18, "3 eV": 15, "5 eV": 12}, "colour_CIELAB": {"L*": 75, "a*": -2, "b*": 2, "C*": 3}, "sunlight_absorbed_by_an_opaque_piece_percent": 48, "daylight_through_a_10_nm_film_percent": 24, "width_of_hyperbolic_range_eV": 0.0, "absorption_of_a_small_sphere_in_water_um2_per_um3": {"400 to 700 nm": 12, "700 to 1350 nm": 5.1}, "mean_interband_ε2_from_800_to_2500_nm": 30}, "ground_state": {"method": "r²SCAN", "program": "dft", "energy_above_hull_meV_per_atom": 17, "magnetic_order": "none"}, "notes_on_the_results": {"notes": ["The free electrons' plasma energy is 2.77 eV (3.8 along a, 2.1 along b and 2.0 along c). The plasmon is given for light polarised along a, where the crystal conducts best. That polarisation's ε₁ first rises through zero at 1.45 eV, but with an ε₂ of 13 that is too damped to count as a plasmon. The lowest zero that is sharp, or has little loss, is the plasmon at 14.84 eV.", "For light polarised along a, the ε₂ of the transitions between bands is already over 1 at 0.3 eV, the lowest energy that is looked at, so no onset is given. A clear window, in which it stays under 1 just above the plasmon, is looked for only where the plasmon lies under 5 eV.", "At 633 nm, depending on the polarisation, it reflects 48% along a, 49% along b and 50% along c, a contrast of 2 points.", "Between 0.5 and 5 eV, a small sphere of it in water absorbs with its most prominent peak at 3.36 eV, where its cross-section for each volume is 22 μm² per μm³ and ε is 3.8 + 11i for the polarisation that absorbs most. By 5 eV that cross-section has risen further, to 45. The sphere's plasmon needs ε₁ near −3.5 and a small ε₂.", "From 0.3 eV, the lowest energy that is looked at, to 1.44 eV, ε₁ is negative for one polarisation and positive for another, and that is the widest of several such stretches. But to count as hyperbolic it has to be larger in size than ε₂ in both, and no such range is 0.05 eV wide. Within that stretch it comes nearest at 1.08 eV, where ε is −11 + 28i along a, 7.0 + 32i along b and 16 + 30i along c."]}, "run_times": {"this_property": ["r²SCAN single point with independent-particle optics (9 atoms, 420 k-points, 210-point k-mesh for the optics, 148 bands, k·p interpolation between the k-points): 1.9 min on 4 vCPUs (AMD EPYC)."]}}